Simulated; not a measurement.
{"formula": "Mg3AgZn2", "space_group": "Cmmm", "property": "plasma frequency and Fermi velocity", "method": {"name": "r²SCAN", "program": "The DFT code and BoltzTraP2 26.3.1", "known_error": "In our tests on 28 metals, its plasma frequencies missed the measured ones by 13% in the median and were mostly too high, most of all in the magnets Fe and FeSn, at 1.7 and 2.6 times the measured."}, "notes": ["BoltzTraP2 interpolated the bands from 2194 irreducible k-points. The sums over the Fermi surface are at 300 K, without spin–orbit coupling. The plasma frequency is Drude's, unscreened. All electrons are taken to have one mean free path λ, which isn't calculated. Correlations that make electrons heavier are left out."], "structure": {"cell": {"a": 4.664, "b": 13.952, "c": 3.238}, "sites": [["Mg", "2a", 0, 0, 0], ["Mg", "4i", 0, 0.3322, 0], ["Ag", "2c", 0.5, 0, 0.5], ["Zn", "4j", 0, 0.1664, 0.5]], "relaxed_in": "r²SCAN", "starting_structure": "a calculated one from the Alexandria database"}, "values": {"plasma_frequency_eV": 7.68, "rms_fermi_velocity_1e5_m_per_s": 12.0, "resistivity_times_mean_free_path_1e-16_ohm_m2": 10.5, "lowest_plasma_frequency_eV": 7.63, "highest_plasma_frequency_eV": 7.77, "resistivity_times_mean_free_path_along_best_axis_1e-16_ohm_m2": 10.3, "resistivity_times_mean_free_path_along_worst_axis_1e-16_ohm_m2": 10.9}, "ground_state": {"method": "r²SCAN", "program": "dft", "energy_above_hull_meV_per_atom": 44, "magnetic_order": "none"}, "notes_on_the_results": {"notes": ["The plasma frequency is 7.77 eV along c, 7.64 along b and 7.63 along a, with a root mean square of 7.68. On their own k-mesh, these sums have 0.27 states per eV and atom at the Fermi level.", "The resistivity times λ is 10.3 × 10⁻¹⁶ Ω m² along c, 10.3 along a and 10.9 along b, with a harmonic mean of 10.5."]}, "run_times": {"this_property": ["r²SCAN single point with band energies (6 atoms, 384 k-points, bands at 132 k-points): 11 s on 4 vCPUs (AMD EPYC).", "r²SCAN single point with band energies, 7 runs (6 atoms, 384 k-points): from 3 s (bands at 318 k-points) to 11 s (bands at 1,097 k-points) on 16 vCPUs (AMD EPYC), summing to 48 s.", "BoltzTraP2, band interpolation and Boltzmann transport, 4 runs (6 atoms, 5 bands): from 11 s (318 irreducible k-points) to 35 s (2,194 irreducible k-points) on 4 vCPUs (AMD EPYC), summing to 71 s.", "Together these used 18 vCPU-minutes."]}}